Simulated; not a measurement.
{"formula": "Rb3K(TeO3)2", "space_group": "P-3m1", "property": "relaxed structure and formation energy", "method": {"name": "r²SCAN", "program": "dft", "known_error": "On oxides and halides in our tests, it missed measured formation enthalpies by 0.07 eV per atom and volumes by 1% on average. Its competing phases and elements may have used any of our builds. Put on one zero, their energies agreed within 0.13 meV per atom in nine of ten, but about one magnetic run in fifty ended in another state."}, "notes": ["A learned potential took the relaxation's first steps, and DFT finished it. No distortion of lower symmetry was looked for, except any that an order of spins or orbitals brings, so the crystal may be unstable against one.", "The values with spin–orbit coupling rest on a further run, with no atom moved. All the others leave it out.", "The hull is built from a list of measured and predicted phases of these elements, in the same method. Most of those were relaxed by a learned potential and then loosely by DFT, which in a few left the potential's cell as it was.", "A label such as Rb1 counts that element's sites, in the structure's order.", "The formation energy is relative to bcc Rb, bcc K, trigonal Te and O₂ molecules.", "The gap in r²SCAN is typically 20 to 30% too narrow, by our tests."], "values": {"formation_energy_eV_per_atom": -1.617, "energy_above_hull_meV_per_atom": 3, "cohesive_energy_eV_per_atom": 3.67, "band_gap_eV": 3.88, "gap_is_direct": false, "least_direct_gap_eV": 4.05, "density_g_per_cm3": 3.99, "volume_Å3_per_atom": 22.41, "magnetic_order": "none", "formation_energy_with_spin_orbit_eV_per_atom": -1.609, "band_gap_with_spin_orbit_eV": 3.88, "least_direct_gap_with_spin_orbit_eV": 4.05, "dimensions_of_bonding": 3, "is_polar": false, "nearest_neighbours_Å": {"Te–O": 1.85, "K–O": 2.66, "Rb–O": 2.93}, "neighbours": {"Rb1": "6 O at 2.93 Å [RbO₆ octahedron, angles 76 to 104°]", "Rb2": "9 O (3 at 3.14 and 6 at 3.30 Å), 5 Te (1 at 3.53, 1 at 3.95 and 3 at 4.02 Å) and 3 K at 3.85 Å", "K": "6 O at 2.66 Å [KO₆ octahedron, angles 85 to 95°]", "Te": "3 O at 1.85 Å and 8 Rb at 3.53 to 4.02 Å", "O": "1 Te at 1.85 Å, 1 K at 2.66 Å and 4 Rb (1 at 2.93, 1 at 3.14 and 2 at 3.30 Å)"}, "shortest_distances_of_other_pairs_Å": {"Rb–K": 3.74}, "lowest_mixture_of_other_formulas": [{"formula": "Rb2TeO3", "space_group": "P-3", "share_of_atoms": 0.5, "formation_energy_eV_per_atom": -1.612, "structure_is_by_analogy": true}, {"formula": "RbKTeO3", "space_group": "P321", "share_of_atoms": 0.5, "formation_energy_eV_per_atom": -1.627, "structure_is_from": "OQMD"}], "energy_above_that_mixture_meV_per_atom": 3}, "structure": {"cell": {"a": 6.446, "c": 7.472}, "sites": [["Rb", "1a", 0, 0, 0], ["Rb", "2d", "1/3", "2/3", 0.366], ["K", "1b", 0, 0, 0.5], ["Te", "2d", "1/3", "2/3", 0.8378], ["O", "6i", 0.1858, 0.8142, 0.7237]], "relaxed_in": "r²SCAN", "before_relaxation": {"source": "a calculated one from the Alexandria database", "space_group": "P-3m1", "cell": {"a": 6.59, "c": 7.584}, "sites": [["Rb", "1a", 0, 0, 0], ["Rb", "2d", "1/3", "2/3", 0.3638], ["K", "1b", 0, 0, 0.5], ["Te", "2d", "1/3", "2/3", 0.8348], ["O", "6i", 0.1861, 0.8139, 0.7239]]}}, "notes_on_the_results": {"notes": ["Another structure of this formula, one from OQMD in space group P321, lies 2 meV per atom below the crystal, which counts as a tie, and has nearly the same volume.", "No moments survive from a start with parallel spins.", "The band gap is indirect, from A to K. The least direct gap lies at K."]}, "run_times": {"relaxation_and_ground_state": ["The learned potential PET-MAD, first guess at the structure, which DFT may not use (12 atoms): 11 s on 4 vCPUs (AMD EPYC).", "r²SCAN single point, 3 runs (12 atoms): from 5 s (3×3×3 k-mesh) to 15 s (144 k-points) on 4 vCPUs (Intel Xeon), summing to 30 s.", "r²SCAN relaxation (12 atoms, 36 k-points, 5 steps): 12 s on 4 vCPUs (Intel Xeon).", "r²SCAN single point with band energies, 4 runs (12 atoms, 36 k-points): from 7 s (bands at 7 k-points) to 20 s (bands at 55 k-points) on 4 vCPUs (Intel Xeon), summing to 46 s.", "r²SCAN+SOC single point with band energies (12 atoms, 3×3×3 k-mesh, bands at 10 k-points): 13 s on 16 vCPUs (Intel Xeon).", "Together these used 10 vCPU-minutes."]}}